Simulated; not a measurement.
{"formula": "Mn2NiGa", "space_group": "F-43m", "property": "orbital make-up of the electronic states", "method": {"name": "r²SCAN, with Löwdin's projections of the states", "program": "our DFT code", "known_error": "In our tests on 61 crystals, our DFT code and VASP agreed within 0.05 eV on a centre and 1 point on a share nine times in ten, but another choice of orbitals often changes a share by 10 to 60% of itself, and typically moves a centre by 0.1 eV, or by 0.3 for an early metal's d and 0.7 for a metal's p."}, "notes": ["Our DFT code projects the states on free atoms' orbitals, made orthogonal by Löwdin's method, and our own script averages over energy, so counts and shares are approximate.", "A shell's centre is the mean energy of the middle 80% of its filled states, over all its element's atoms, and its marks are the means around their 10% and 90% points. Its count includes its share of the bonds, so a formally empty shell has one too.", "Energies are from the Fermi level, and states are counted down to −12 eV, or −17 for Ga 4s and Ga 4p. A shell may have gaps between its marks, so its centre is a mean and needn't be a level. Weight in a distant band can pull a mark far out, and the centre too.", "Densities of states are of both spins, and are converged to about 5%, except beside narrow peaks and in dips. Those at the Fermi level are averaged over about 0.1 eV, so beside a steep edge they take in its tail.", "The rest of the states lies in shells that aren't named, such as most elements' outer s, or in no orbital, as between the atoms. Most metals' empty p shells aren't projected on, so their neighbours' counts and shares take in part of that weight.", "The remaining notes are on the crystal's structure and ground state.", "r²SCAN can give a metal moments that are too large, or that the real one lacks, and can choose the wrong order.", "r²SCAN's large moments on Mn made several metals' volumes over 5% too large in our tests."], "caution": "The crystal's structure or ground state is in some doubt; see the notes after the results.", "structure": {"cell": {"a": 5.916}, "sites": [["Mn", "4a", 0, 0, 0], ["Mn", "4c", 0.25, 0.25, 0.25], ["Ni", "4b", 0.5, 0.5, 0.5], ["Ga", "4d", 0.75, 0.75, 0.75]], "relaxed_in": "r²SCAN", "starting_structure": "a calculated one from the Alexandria database"}, "values": {"filled_shells": {"Mn 3d": {"electrons_per_atom": 5.6, "centre_eV": -3.28, "lower_mark_eV": -4.7, "upper_mark_eV": -1.1}, "Ni 3d": {"electrons_per_atom": 8.9, "centre_eV": -2.04, "lower_mark_eV": -3.7, "upper_mark_eV": -0.9}, "Ga 4s": {"electrons_per_atom": 1.3, "centre_eV": -7.52, "lower_mark_eV": -9.4, "upper_mark_eV": -2.8}, "Ga 4p": {"electrons_per_atom": 3.0, "centre_eV": -3.67, "lower_mark_eV": -6.3, "upper_mark_eV": -0.8}}, "states_at_the_fermi_level_per_eV_per_atom": 0.49, "mean_states_per_eV_per_atom_in_ranges_from_the_fermi_level": {"−1.5 to 0 eV": 0.65, "−0.3 to 0 eV": 0.5, "0 to 0.3 eV": 0.55, "0 to 1.5 eV": 0.71}, "shares_at_the_fermi_level_percent": {"Mn 3d": 48, "Ni 3d": 26, "Ga 4p": 14, "Ga 4s": 2, "the rest": 9}, "states_at_the_fermi_level_per_eV_per_atom_of_its_element": {"Mn 3d": 0.47, "Ni 3d": 0.51, "Ga 4s": 0.039, "Ga 4p": 0.28}}, "ground_state": {"method": "r²SCAN", "program": "our DFT code", "energy_above_hull_meV_per_atom": 33, "magnetic_order": "ferrimagnetic"}, "notes_on_the_results": {"notes": ["Within 1.5 eV of the Fermi level the density of states, per eV and atom and averaged over about 0.1 eV, is highest (1.33) at +1.30 eV. Within 1.5 eV of the Fermi level it is lowest (0.47) at +0.60 eV.", "The remaining notes are on the crystal's structure and ground state.", "Another structure of this formula, one from the Materials Project in space group I-4m2, lies 7 meV per atom below the crystal."]}, "run_times": {"this_property": ["Our DFT code, r²SCAN single point with density of states (4 atoms, 10×10×10 k-mesh, 19×19×19 k-mesh for the density of states, spin-polarised): 60 s on 4 vCPUs (Intel Xeon)."]}}